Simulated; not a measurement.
{"formula": "Rb2MgNiH6", "space_group": "P-3m1", "property": "band gap", "method": {"name": "HSE06, without phonons or spin–orbit coupling", "program": "dft", "known_error": "In our tests on 44 magnetic insulators of 3d metals, HSE06 missed the measured gap, mostly an edge of absorption, by 0.7 eV on average, and was usually too wide."}, "notes": ["Whether the gap is direct is judged in the zone of the magnetic cell, which is twice as large as the crystal's primitive cell and folds its bands.", "HSE06 can open a false gap in a magnetic chalcogenide, pnictide or intermetallic compound of V, Cr, Fe, Co or Ni that is really a metal, or make a real gap far too wide: in one of our tests three times the measured one.", "Excitations within a partly filled d shell can absorb light far below this gap.", "The remaining notes are on the crystal's structure and ground state.", "r²SCAN can choose the wrong magnetic order, or give one to a crystal that really has none."], "caution": "The crystal's structure or ground state is in some doubt; see the notes after the results.", "values": {"band_gap_eV": 2.77, "gap_type": "indirect", "least_direct_gap_eV": 2.85}, "structure": {"cell": {"a": 6.007, "c": 4.847}, "sites": [["Rb", "2d", "1/3", "2/3", 0.2867], ["Mg", "1a", 0, 0, 0], ["Ni", "1b", 0, 0, 0.5], ["H", "6i", 0.1326, 0.8674, 0.7108]], "relaxed_in": "r²SCAN", "starting_structure": "a calculated one from the Alexandria database"}, "ground_state": {"method": "r²SCAN", "program": "dft", "energy_above_hull_meV_per_atom": 39, "band_gap_eV": 1.43, "magnetic_order": "antiferromagnetic"}, "notes_on_the_results": {"notes": ["The remaining notes are on the crystal's structure and ground state.", "A non-collinear magnetic order, of which none was calculated, is likely to be lower.", "In its magnetic order, a distortion strains the crystal by up to 0.3%, which is averaged out in the structure that is given."]}, "run_times": {"this_property": ["HSE06 single point with band energies (20 atoms, 30 k-points, bands at 6 k-points, spin-polarised): 1.7 min on 16 vCPUs (Intel Xeon)."]}}